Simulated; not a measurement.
{"formula": "K2Cu2Cl5", "space_group": "Ima2", "property": "a calculation that gave no result", "of": {"calculation": "the spins' linear response", "settings": {"transition": "Curie", "functional": "r2SCAN"}}, "method": {"name": "the spins' linear response, for the crystal as relaxed in r²SCAN+U+rVV10 (U = 3 eV on Cu)", "program": "dft"}, "notes": ["The remaining notes are on the crystal's structure and ground state.", "r²SCAN+U+rVV10 can choose the wrong magnetic order, or give one to a crystal that really has none."], "caution": "The crystal's structure or ground state is in some doubt; see the notes after the results.", "structure": {"cell": {"a": 20.353, "b": 6.573, "c": 6.585}, "sites": [["K", "8c", 0.1087, 0.005, 0], ["Cu", "4a", 0, 0, 0.4974], ["Cu", "4b", 0.25, 0.5829, 0.0436], ["Cl", "4b", 0.25, 0.5921, 0.4028], ["Cl", "8c", 0.001, 0.7494, 0.2479], ["Cl", "8c", 0.1451, 0.011, 0.4864]], "relaxed_in": "r²SCAN+U+rVV10 (U = 3 eV on Cu)", "starting_structure": "a calculated one from the Alexandria database"}, "ground_state": {"method": "r²SCAN+U+rVV10", "program": "dft", "energy_above_hull_meV_per_atom": 17, "magnetic_order": "ferromagnetic", "kind_of_order_is_decided_in_this_method": false}, "notes_on_the_results": {"notes": ["The calculation in r²SCAN gave no ordering temperature. The response leaves out the U with which the crystal was relaxed. The response couldn't be completed, as happens where a moment dies on the finer mesh or the state is unstable, so there are no values.", "The remaining notes are on the crystal's structure and ground state.", "The magnetic order is undecided, since the lowest states are too close to rank with confidence.", "The crystal comes out as a metal with its U, which suits insulators: a U favours moments, and an order of charges or orbitals that would open a gap can be missed."]}, "run_times": {"this_calculation": ["r²SCAN single point (18 atoms, 32 k-points, spin-polarised, light settings): 99 s on 4 vCPUs (Intel Xeon).", "r²SCAN single point with exchange couplings, stopped by an error (18 atoms, 243 k-points, spin-polarised): 18 min on 16 vCPUs (AMD EPYC).", "Together these used 4.8 vCPU-hours."]}}